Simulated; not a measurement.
{"step": "CH3OH* → CH3O* + H*", "face": "γ-TiAl(110)", "about": "Part of a network of reactions for the thermal atomic layer deposition of TiAl on itself. The slab was cut from the crystal at rev-vdW-DF2's lattice (a = 2.808, c = 4.064 Å), and is 8.4 Å thick, with its lowest 57% of atoms held and Al outermost. Its indices are those of the usual four-atom cell, whose a is √2 times that one. In rev-vdW-DF2 it had the lowest surface energy, by only 1 to 3%, of 8 endings of 5 low-index faces that aren't polar, each in its smallest cell, at chemical potentials midway between those of the film's equilibria with its two neighbouring solids. In rev-vdW-DF2's tests of this slab with Cl, CO and an adatom, a finer k-mesh than the energies' moved an energy of adsorption by up to 0.02 eV (1.3%), a wider cell (where the site was the same) by 0.02 eV (1.4%), and more held layers by 0.09 eV (6.0%), where the percentages are of those energies' mean size. The film is taken to be this form of the crystal, though it may grow in another, or be amorphous. The clean slab has no moment in rev-vdW-DF2, but r²SCAN+rVV10 has a magnetic state that is 5 meV an atom lower, which isn't used.", "method": "Plane-wave PAW DFT in our DFT code. rev-vdW-DF2 made the structures and vibrations, from starts that learned potentials proposed, and r²SCAN+rVV10, optB88-vdW and RPBE are single points on those structures. optB88-vdW is close kin to rev-vdW-DF2, so their agreement shows little, and RPBE has no dispersion, so it binds large fragments too weakly. A star marks what is adsorbed. Each fragment is alone in its cell on a clean face, where a film that grows is crowded and rough. Energies are electronic, with no zero-point energy unless they say so. The slab is Al48Ti36, with its lowest 48 atoms held, in a cell of 1.37 nm² by 25 Å, with a dipole correction. Its k-mesh is 2×2 shifted for structures and 3×3 for energies, which are extrapolated from a Gaussian smearing of 0.2 eV. Each energy had a search for lower electronic states. rev-vdW-DF2's also tested for a magnet, and the other methods have spin only where it found one. Wavenumbers are with the slab held still, so by the reduced mass the stretch of a bond to one of its atoms is too low, by up to about half where that atom is much the lighter. Reactants and products are each at their lowest found, and apart, from runs that aren't among those timed here. Free molecules and solids were relaxed in rev-vdW-DF2 too, in cells and meshes of their own, and each method has one cutoff for them and the slab. Atoms count as bonded within 1.22 times the sum of their covalent radii plus 0.1 Å, and hollows of different stacking aren't told apart.", "search": "The learned potential PET-MAD began 18 scans and 40 guesses with the bonds half made, and refined the lowest, which it also tried at 24 other places. Another learned potential climbed from 32 copies of the lowest tops. DFT tried 2 of the lowest paths, and a lower one may exist. Moves between sites and conformers are taken to be faster than the step. One calculator jumped between all these structures, which is the likely cause of any warning on its trajectory's energy.", "known_errors": ["Against 15 barriers of small molecules on Ru, Rh, Ir and NiAl, derived from measurements (three are those of functionals that match molecular beams, one of them RPBE), the mean absolute error was 0.41 eV (46% of the mean size) in rev-vdW-DF2, 0.50 (55%) in r²SCAN+rVV10, 0.35 (39%) in optB88-vdW and 0.16 (18%) in RPBE. On average rev-vdW-DF2 put the 7 from the gas 0.56 eV (77%) too low, the 5 splittings on the surface 0.29 eV (31%) too low and the 3 recombinations 0.28 eV (22%) too high. In rev-vdW-DF2, 29 differences between them of over 0.2 eV (0.87 on average) were 58% off, and 86% had the right sign. So rev-vdW-DF2 missed our pass mark (0.2 eV and 25%, with differences under 50% off and 85% right in sign). RPBE met it. Trends between faces are barely tested. No measured case had a halogen, a precursor or a large ligand, or was on Mo or a silicide.", "A random 162 steps were searched again on PET-MAD alone, about three times as hard and from another seed. In rev-vdW-DF2 its top was over 0.1 eV lower (about 14% of a typical barrier) in 24, and that much higher in 11. Only 10 of the lower ones were converged saddles that lead to the products, and those were at most 0.5 eV lower.", "As a test of the program alone, VASP made r²SCAN+rVV10 single points on the same structures for 1099 steps of smaller fragments without spin. Its barriers differed from our DFT code's by a mean 0.004 eV (0.6% of their mean size), and by at most 0.03."], "outcome": "The top is a saddle that was converged on DFT's forces, with a negative curvature along its mode. DFT relaxations from its two sides gave the structures before and after it. Those could stop at 0.05 eV/Å, so either may be a shelf and no true minimum.", "top_above_the_reactants_eV": {"rev-vdW-DF2": 0.34, "r²SCAN+rVV10": 0.42, "optB88-vdW": 0.34, "RPBE": 0.51, "range": "0.17 eV, 42% of their mean size (0.08 eV without RPBE)"}, "top_above_the_free_molecule_eV": {"rev-vdW-DF2": -0.37, "r²SCAN+rVV10": -0.39, "optB88-vdW": -0.39, "RPBE": 0.22, "range": "0.61 eV, 178% of their mean size (0.02 eV without RPBE)", "signs": "differ, but only by RPBE's"}, "reaction_energy_eV": {"rev-vdW-DF2": -1.24, "r²SCAN+rVV10": -1.26, "optB88-vdW": -1.31, "RPBE": -0.93, "range": "0.38 eV, 32% of their mean size (0.07 eV without RPBE)", "signs": "agree"}, "rates": {"about": "By transition-state theory, at kT/h over the highest in free energy of the top and the two sides, with no tunnelling, diffusion or count of equivalent paths. Where two fragments meet, a constant is per site, and is to be multiplied by both coverages. The adsorbate's atoms vibrate harmonically on a rigid slab, with imaginary modes and those under 50 cm⁻¹ raised to that, which understates the entropy of what is loosely bound.", "°C": [200, 300, 400], "forward": {"rev-vdW-DF2_zero_point_change_to_the_top_eV": -0.2, "rev-vdW-DF2_prefactor_over_the_top_at_300_°C_per_s": "3.6e+12", "log10_rate_constant_per_s": {"rev-vdW-DF2": [11.0, 11.3, 11.6], "r²SCAN+rVV10": [10.2, 10.7, 11.0], "optB88-vdW": [11.0, 11.3, 11.6], "RPBE": [9.2, 9.8, 10.3], "range": [1.8, 1.5, 1.3], "range_without_RPBE": [0.8, 0.6, 0.6]}}, "backward": {"rev-vdW-DF2_zero_point_change_to_the_top_eV": -0.08, "rev-vdW-DF2_prefactor_over_the_top_at_300_°C_per_s": "1.8e+13", "log10_rate_constant_per_s": {"rev-vdW-DF2": [-2.9, 0.0, 2.0], "r²SCAN+rVV10": [-3.8, -0.8, 1.4], "optB88-vdW": [-3.6, -0.6, 1.5], "RPBE": [-1.3, 1.3, 3.1], "range": [2.5, 2.1, 1.7], "range_without_RPBE": [0.9, 0.8, 0.6]}}, "from_the_gas": {"about": "Of an ideal gas that is trapped at every collision, and then either leaves or takes this step, on 15 sites a nm².", "collisions_per_site_and_s_at_10_Pa": [14000.0, 13000.0, 12000.0], "log10_chance_per_collision": {"rev-vdW-DF2": [0.0, 0.0, -0.1], "r²SCAN+rVV10": [0.0, 0.0, -0.1], "optB88-vdW": [0.0, 0.0, -0.1], "RPBE": [-4.2, -4.0, -3.7], "range": [4.2, 4.0, 3.6], "range_without_RPBE": [0.0, 0.0, 0.0]}}}, "in_rev-vdW-DF2": {"apart": {"CH3OH*": "O to 1 Al", "CH3O*": "O to 2 Al", "H*": "H to 1 Al and 2 Ti"}, "along_the_path": {"before": {"eV_against_the_top_on_the_structures_mesh": -0.34, "parting_O5–H6_Å": 0.99, "bonded": "O to 1 Al"}, "top": {"eV_against_the_top_on_the_structures_mesh": 0.0, "parting_O5–H6_Å": 1.28, "bonded": "O to 1 Al"}, "after": {"eV_against_the_top_on_the_structures_mesh": -1.27, "parting_O5–H6_Å": 2.71, "bonded": "O to 1 Al; H to 1 Al and 2 Ti"}}, "at_the_top": {"bonds_to_the_slab_Å": {"O5–Al(s)": [1.87]}, "own_bonds_Å": {"C1–H2": 1.1, "C1–H3": 1.1, "C1–H4": 1.1, "C1–O5": 1.43}, "bader_charge_e": -0.78, "bader_charges_e": {"C1": 0.47, "H2": 0.01, "H3": -0.0, "H4": 0.03, "O5": -1.25, "H6": -0.03}, "work_function_eV": {"clean": 4.29, "with_it": 4.0}, "largest_move_of_a_slab_atom_Å": 0.23, "wavenumbers_cm-1": "1222i 55 88 101 169 222 386 735 969 1006 1122 1157 1411 1425 1437 2898 2972 3009", "structure_Å": "C1 0.00 0.00 2.70; H2 -1.08 0.20 2.82; H3 0.52 0.96 2.57; H4 0.38 -0.51 3.59; O5 0.19 -0.85 1.56; H6 -0.74 -0.81 0.68; Al(s) 1.44 -0.80 0.17"}}, "notes": ["No barrier was sought between the gas and its adsorbed state."], "run_times": ["a search for a fragment's poses with the learned potential PET-MAD (90 atoms): 159 s on 16 vCPUs (AMD EPYC).", "a search for a step's saddles with the learned potential PET-MAD (90 atoms): 1,862 s on 16 vCPUs (AMD EPYC).", "rev-vdW-DF2 search for a saddle and its ends in our DFT code, with the learned potential PET-MAD choosing the steps (90 atoms): 617 s on 16 vCPUs (AMD EPYC).", "rev-vdW-DF2 relaxation of a slab in our DFT code (84 atoms): 24 s on 16 vCPUs (AMD EPYC).", "rev-vdW-DF2 single point on a slab in our DFT code, with a search for lower electronic states, 3 runs (84 to 90 atoms): 22 to 260 s each on 16 vCPUs (AMD EPYC).", "r²SCAN+rVV10 single point on a slab in our DFT code, with a search for lower electronic states, 2 runs (84 to 90 atoms): 85 to 229 s each on 16 vCPUs (AMD EPYC, Intel Xeon).", "optB88-vdW single point on a slab in our DFT code, with a search for lower electronic states, 2 runs (84 to 90 atoms): 35 to 48 s each on 16 vCPUs (AMD EPYC).", "RPBE single point on a slab in our DFT code, with a search for lower electronic states, 2 runs (84 to 90 atoms): 26 to 40 s each on 16 vCPUs (AMD EPYC).", "searches for saddles and their ends with a learned potential, and not DFT (90 atoms): 12 s on one shared H100.", "rev-vdW-DF2 force constants of an adsorbate by finite differences in our DFT code (90 atoms): 508 s on 16 vCPUs (AMD EPYC)."]}